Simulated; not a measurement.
{"material": "amorphous SiO₂/largely crystalline HfO₂ with an oxide layer of 75% Dy and 25% Sn", "family": "dipole layers between amorphous silica and largely crystalline hafnia", "design": {"dopant": "Dy", "codopant": "Sn", "share": 25}, "added_cations_1e14_per_cm2": {"Dy": 5.44, "Sn": 1.81}, "method": "Learned potentials made this structure. NEP89 quenched the two films, and PET-MAD relaxed them, and then, with every mass set to 25 u, melted the middle of the stack at 5000 K, held it at 3200 K for 4.5 ps, cooled it to 1400 K in 9 ps and then to 100 K, and relaxed it. r²SCAN in our DFT code at 500 eV (PAW, Γ point, dipole correction) then relaxed it for up to 12 steps, towards 0.12 eV/Å. Atoms tagged 0 stayed where the potentials put them, and those tagged 2 moved as one body. The undoped stacks' and crystalline oxides' values were calculated beforehand in our DFT code, with the same PAW files. A threshold shift is the vacuum step of a blank, which is the same stack with a layer of HfO₂, less this stack's. The learned potential is poor for open 4f shells, so it melted Y in place of Dy, and only the DFT relaxation tells the two apart. There Dy is trivalent, with its 4f electrons held in the core, so their levels are left out of the gap.", "check_against_measurements": "This method missed its check: for six elements, differences between mean shifts were 0.32 V off, where 0.25 was allowed and predicting no change gives 0.44. That supports a large change's direction, and not its size. The other quantities are unchecked. Measured with Dy alone, in other stacks: about −0.25 V from a 1 nm cap, of which an unknown share reached the interface (Van Elshocht et al., Journal of Vacuum Science and Technology B 27, 209, 2009). No measured shift was compared for Sn.", "limits": "There is no silicon channel, gate metal or fixed charge, and the layer was put at the interface by hand. The potentials have no explicit long-range electrostatics. PET-MAD's energies favour large dipoles more than r²SCAN's do, so it probably exaggerates differences between layers. The slab's free faces can set its gap. The melt's height is fixed by an assumed volume for each oxide, which the added thickness mostly repeats.", "note": "This is one small glass. Its step scatters from glass to glass by 0.6 to 1.2 V, depending on the layer, so only the mean of many is a prediction. A state's shares are as our DFT code divides it among the atoms, and another division would give other shares.", "caution": "Some of these results are doubtful; see the notes after them.", "zero_of_the_shifts": "The blank only adds HfO₂ to HfO₂, which should shift nothing, yet its vacuum step lies 0.26 ± 0.05 V from that of the stack with no layer, for an unknown cause. So the zero of these shifts is unsure by about that much, and those from the blank were mostly more negative than the measured ones. This layer's mean shift is negative from the blank and positive from the stack with no layer, so the calculation doesn't show which way it moves a threshold.", "threshold_shift_of_all_cells_V": {"mean": -0.245, "standard_error": 0.073, "cells": 123, "mean_from_the_stack_with_no_layer": 0.01}, "r2SCAN": {"vacuum_step_hafnia_less_silica_eV": -2.466, "slab_gap_eV": 4.064, "highest_filled_state_shares": {"Si": 0.02, "O": 0.96, "Hf": 0.0, "Dy": 0.01, "Sn": 0.0}, "lowest_empty_state_shares": {"Si": 0.0, "O": 0.4, "Hf": 0.59, "Dy": 0.0, "Sn": 0.0}, "threshold_shift_V": 0.384, "largest_force_left_eV_per_angstrom": 0.106, "dopants": {"Dy": {"effective_coordination_number": 5.14, "oxygen_bond_angstrom": 2.232, "share_of_its_oxygens_on_Si": 0.42, "share_of_its_oxygens_on_Hf": 0.73}, "Sn": {"effective_coordination_number": 4.93, "oxygen_bond_angstrom": 2.005, "share_of_its_oxygens_on_Si": 0.55, "share_of_its_oxygens_on_Hf": 0.45}}, "Si_O_Si_bridges": 40, "oxygens_on_one_Si": 16, "O_O_bonds": 0}, "structure_from_the_learned_potentials": {"cell_angstrom": [10.5, 10.5, 29.0], "elements": "Si Si Si O O Si O Si O O O O O Si O Si O Si O O O Si O O Si O O O O O Si Si Si O Si Si O Si O O O O Si O Si O O O O O Si Si O O O Si Si O O O Si O O Si O O O O O O O O Hf O O O Hf O O O O O O O O O O O Hf Hf O O O O Hf O Hf Hf Hf Hf Hf O O O O Hf O Hf O Hf Hf O O O O Hf O O Hf O Hf Hf Hf O O Hf Hf O Hf Hf O O O O Hf O O O O O O O O O O O O Dy Sn O O Dy O O O O O Sn Dy O Dy O O Dy Dy", "tags": "100000100111101010100010000011111100110000011010001111111110111101101000122212212212222111111221112121211212122211211122211221112212212111221221111111111111111111111", "positions_angstrom": [[2.725, 5.434, 13.884], [4.351, 6.326, 8.709], [2.448, 8.462, 7.86], [2.838, 4.144, 6.02], [7.627, 9.33, 5.163], [5.653, 1.527, 7.61], [4.952, 0.949, 8.912], [7.677, 0.293, 5.857], [6.146, 0.677, 6.29], [5.007, 2.621, 13.84], [7.232, 8.078, 15.362], [3.99, 6.092, 10.278], [2.083, 8.288, 16.601], [7.079, 5.138, 5.963], [7.697, 10.008, 11.292], [1.261, 4.443, 6.27], [2.219, 4.146, 10.064], [0.442, 7.311, 6.211], [4.996, 9.716, 10.692], [1.574, 8.473, 6.477], [0.241, 3.421, 5.469], [9.214, 2.897, 5.785], [6.986, 3.798, 12.464], [8.537, 1.519, 5.126], [8.112, 7.9, 5.793], [5.745, 7.101, 8.551], [7.882, 7.853, 7.414], [10.353, 6.924, 7.662], [9.936, 4.227, 9.998], [0.043, 0.009, 11.063], [10.456, 7.75, 9.121], [9.072, 10.197, 10.403], [5.651, 2.954, 12.338], [10.489, 6.706, 10.345], [7.291, 6.694, 8.403], [4.309, 4.074, 6.699], [8.21, 6.743, 17.419], [8.538, 7.291, 15.856], [3.362, 9.729, 8.208], [4.557, 2.524, 7.011], [8.149, 4.062, 5.401], [8.451, 0.153, 7.275], [8.473, 1.536, 8.143], [9.324, 8.88, 9.471], [3.963, 10.402, 9.601], [7.405, 5.312, 7.554], [1.402, 8.46, 9.096], [3.285, 7.091, 7.775], [7.002, 2.208, 8.213], [9.685, 7.836, 5.358], [6.128, 10.396, 11.717], [9.32, 5.607, 10.623], [8.039, 6.282, 9.792], [2.437, 5.332, 12.295], [7.149, 1.518, 15.472], [8.569, 2.158, 15.897], [1.2, 1.132, 10.704], [8.84, 1.087, 9.616], [1.382, 2.035, 12.002], [4.376, 4.826, 8.133], [3.289, 4.827, 11.037], [5.819, 9.991, 13.245], [4.371, 3.684, 11.576], [0.839, 3.711, 9.34], [0.984, 4.418, 7.89], [0.861, 2.075, 9.403], [2.674, 0.422, 10.441], [9.368, 2.627, 7.383], [5.224, 6.498, 18.123], [7.318, 6.586, 5.228], [1.026, 5.926, 5.632], [5.529, 4.662, 5.773], [1.501, 9.99, 19.792], [3.856, 6.457, 22.051], [6.343, 1.211, 23.81], [3.856, 9.957, 22.053], [6.618, 3.014, 19.773], [6.385, 6.458, 21.854], [1.138, 6.453, 21.874], [5.274, 1.201, 20.132], [6.342, 4.709, 23.808], [3.544, 1.204, 23.871], [2.792, 2.944, 18.023], [8.783, 8.205, 23.874], [1.098, 4.704, 23.831], [6.343, 8.214, 23.804], [9.112, 2.95, 22.059], [2.678, 6.237, 17.909], [6.572, 9.894, 19.712], [3.737, 8.317, 17.847], [5.304, 8.215, 20.232], [4.404, 4.51, 16.412], [4.65, 8.363, 16.09], [6.385, 9.964, 21.85], [2.395, 6.455, 23.454], [7.638, 4.761, 19.535], [1.473, 6.443, 19.798], [5.534, 2.961, 15.802], [10.23, 1.202, 22.354], [9.312, 1.148, 18.517], [7.636, 9.956, 23.438], [4.574, 1.234, 16.306], [1.139, 9.956, 21.873], [8.27, 2.802, 17.421], [2.67, 10.241, 17.938], [2.394, 2.953, 23.454], [5.45, 2.949, 18.144], [10.227, 4.702, 22.356], [7.782, 8.038, 19.827], [7.636, 6.455, 23.441], [2.394, 9.955, 23.454], [9.112, 9.953, 22.057], [0.0, 8.269, 20.245], [9.073, 5.45, 12.192], [6.387, 2.954, 21.851], [1.467, 2.95, 19.794], [0.043, 4.712, 20.166], [9.899, 8.191, 16.205], [7.635, 2.952, 23.44], [3.543, 8.205, 23.87], [4.974, 4.707, 22.335], [4.004, 4.696, 18.395], [6.448, 6.504, 19.741], [1.14, 2.949, 21.872], [3.858, 2.956, 22.055], [9.302, 8.291, 18.537], [4.079, 1.191, 18.356], [1.818, 1.139, 15.088], [4.973, 8.208, 22.332], [4.975, 1.207, 22.334], [2.541, 8.218, 19.685], [1.099, 8.206, 23.831], [8.782, 4.702, 23.872], [7.791, 1.386, 19.814], [10.228, 8.205, 22.356], [5.194, 4.71, 20.17], [0.014, 1.153, 20.227], [0.106, 9.963, 18.277], [1.099, 1.206, 23.831], [8.785, 1.201, 23.873], [9.258, 3.123, 14.79], [9.113, 6.454, 22.062], [3.542, 4.706, 23.869], [8.989, 6.126, 14.87], [4.236, 5.919, 14.083], [9.718, 1.065, 16.337], [2.599, 1.231, 19.962], [0.959, 10.032, 16.192], [1.129, 6.599, 16.384], [2.571, 4.694, 19.933], [8.059, 9.954, 18.208], [5.51, 6.362, 15.66], [2.394, 3.902, 14.492], [5.889, 1.527, 11.604], [1.654, 6.47, 14.508], [0.357, 4.82, 16.54], [6.806, 4.493, 15.221], [8.264, 4.602, 13.781], [2.838, 2.034, 13.432], [0.184, 2.749, 18.254], [9.395, 4.723, 18.198], [5.213, 9.899, 18.243], [0.148, 6.696, 18.296], [1.32, 2.964, 16.216], [5.964, 9.967, 15.358]]}, "structure_after_r2SCAN": {"cell_angstrom": [10.5, 10.5, 29.0], "elements": "Si Si Si O O Si O Si O O O O O Si O Si O Si O O O Si O O Si O O O O O Si Si Si O Si Si O Si O O O O Si O Si O O O O O Si Si O O O Si Si O O O Si O O Si O O O O O O O O Hf O O O Hf O O O O O O O O O O O Hf Hf O O O O Hf O Hf Hf Hf Hf Hf O O O O Hf O Hf O Hf Hf O O O O Hf O O Hf O Hf Hf Hf O O Hf Hf O Hf Hf O O O O Hf O O O O O O O O O O O O Dy Sn O O Dy O O O O O Sn Dy O Dy O O Dy Dy", "tags": "100000100111101010100010000011111100110000011010001111111110111101101000122212212212222111111221112121211212122211211122211221112212212111221221111111111111111111111", "positions_angstrom": [[2.745, 5.528, 13.788], [4.351, 6.326, 8.709], [2.448, 8.462, 7.86], [2.838, 4.144, 6.02], [7.627, 9.33, 5.163], [5.653, 1.527, 7.61], [4.945, 0.96, 8.912], [7.677, 0.293, 5.857], [6.146, 0.677, 6.29], [5.039, 2.705, 13.741], [7.212, 8.283, 15.32], [3.97, 6.116, 10.268], [2.055, 8.466, 16.48], [7.079, 5.138, 5.963], [7.695, 10.015, 11.279], [1.261, 4.443, 6.27], [2.219, 4.107, 10.033], [0.442, 7.311, 6.211], [4.996, 9.734, 10.685], [1.574, 8.473, 6.477], [0.241, 3.421, 5.469], [9.214, 2.897, 5.785], [6.996, 3.888, 12.355], [8.537, 1.519, 5.126], [8.112, 7.9, 5.793], [5.745, 7.101, 8.551], [7.882, 7.853, 7.414], [10.353, 6.924, 7.662], [9.936, 4.206, 9.98], [0.041, -0.0, 11.057], [10.461, 7.759, 9.105], [9.072, 10.195, 10.39], [5.681, 3.009, 12.237], [10.523, 6.695, 10.305], [7.291, 6.694, 8.403], [4.309, 4.074, 6.699], [8.214, 6.902, 17.318], [8.512, 7.459, 15.753], [3.362, 9.729, 8.208], [4.557, 2.524, 7.011], [8.149, 4.062, 5.401], [8.451, 0.153, 7.275], [8.473, 1.536, 8.143], [9.32, 8.876, 9.468], [3.956, 10.414, 9.595], [7.405, 5.312, 7.554], [1.4, 8.48, 9.091], [3.285, 7.091, 7.775], [7.002, 2.208, 8.213], [9.685, 7.836, 5.358], [6.134, 10.442, 11.68], [9.349, 5.609, 10.572], [8.051, 6.287, 9.785], [2.408, 5.334, 12.225], [7.142, 1.685, 15.403], [8.558, 2.334, 15.807], [1.188, 1.129, 10.686], [8.841, 1.093, 9.618], [1.341, 2.058, 11.968], [4.376, 4.826, 8.133], [3.274, 4.83, 10.978], [5.809, 10.095, 13.217], [4.369, 3.699, 11.5], [0.834, 3.685, 9.317], [0.984, 4.418, 7.89], [0.858, 2.048, 9.368], [2.678, 0.441, 10.452], [9.368, 2.627, 7.383], [5.232, 6.688, 17.975], [7.318, 6.586, 5.228], [1.026, 5.926, 5.632], [5.529, 4.662, 5.773], [1.519, 10.179, 19.632], [3.889, 6.659, 21.897], [6.376, 1.412, 23.656], [3.889, 10.158, 21.899], [6.632, 3.208, 19.614], [6.419, 6.659, 21.7], [1.172, 6.655, 21.721], [5.29, 1.384, 19.978], [6.376, 4.91, 23.654], [3.577, 1.405, 23.717], [2.78, 3.136, 17.867], [8.816, 8.406, 23.72], [1.131, 4.905, 23.677], [6.376, 8.415, 23.65], [9.146, 3.152, 21.905], [2.686, 6.421, 17.764], [6.574, 10.083, 19.554], [3.73, 8.495, 17.692], [5.321, 8.412, 20.078], [4.427, 4.71, 16.28], [4.604, 8.506, 15.94], [6.418, 10.166, 21.696], [2.428, 6.656, 23.3], [7.648, 4.952, 19.405], [1.496, 6.628, 19.649], [5.515, 3.13, 15.677], [10.264, 1.403, 22.2], [9.324, 1.338, 18.404], [7.669, 10.157, 23.284], [4.546, 1.404, 16.175], [1.173, 10.157, 21.719], [8.266, 2.992, 17.32], [2.675, 10.42, 17.803], [2.428, 3.154, 23.3], [5.443, 3.127, 18.0], [10.261, 4.903, 22.202], [7.795, 8.225, 19.681], [7.669, 6.656, 23.287], [2.428, 10.156, 23.301], [9.145, 10.154, 21.903], [0.014, 8.476, 20.097], [9.14, 5.498, 12.15], [6.421, 3.155, 21.697], [1.49, 3.147, 19.64], [0.064, 4.915, 20.019], [9.881, 8.347, 16.08], [7.669, 3.153, 23.286], [3.576, 8.406, 23.716], [5.007, 4.908, 22.181], [4.02, 4.887, 18.242], [6.471, 6.694, 19.576], [1.173, 3.15, 21.718], [3.892, 3.157, 21.901], [9.317, 8.48, 18.402], [4.076, 1.376, 18.208], [1.824, 1.291, 14.982], [5.006, 8.41, 22.178], [5.008, 1.408, 22.18], [2.551, 8.403, 19.548], [1.132, 8.407, 23.677], [8.815, 4.903, 23.718], [7.81, 1.593, 19.693], [10.262, 8.406, 22.202], [5.21, 4.903, 20.019], [0.04, 1.337, 20.084], [0.116, 10.152, 18.124], [1.132, 1.408, 23.677], [8.818, 1.402, 23.719], [9.272, 3.283, 14.706], [9.146, 6.655, 21.908], [3.575, 4.907, 23.715], [8.895, 6.306, 14.735], [4.26, 6.016, 13.932], [9.728, 1.261, 16.235], [2.613, 1.427, 19.818], [0.912, 10.184, 16.019], [1.126, 6.77, 16.247], [2.592, 4.884, 19.791], [8.073, 10.151, 18.089], [5.516, 6.532, 15.503], [2.436, 4.01, 14.435], [5.935, 1.574, 11.53], [1.698, 6.592, 14.4], [0.336, 5.008, 16.389], [6.807, 4.624, 15.11], [8.25, 4.716, 13.682], [2.858, 2.155, 13.342], [0.178, 2.952, 18.134], [9.402, 4.913, 18.071], [5.238, 10.084, 18.061], [0.163, 6.882, 18.161], [1.254, 3.11, 16.08], [5.936, 10.141, 15.316]]}, "notes_on_the_results": {"known_limit": "Where our DFT code holds a lanthanide's 4f shell in the core, it uses pslibrary's PAW files with an added f projector. That projector was set by agreement with VASP, so a repeat in VASP isn't wholly independent. "}, "run_times": ["melt and quench of 2 cells with the learned potential PET-MAD, 64 runs (165 atoms): 2,145 to 5,283 s each on 4 vCPUs (AMD EPYC, Intel Xeon).", "r²SCAN relaxation in our DFT code, 126 runs (165 atoms): 118 to 1,327 s each on 16 vCPUs (AMD EPYC, Intel Xeon).", "HSE06 single point in our DFT code, 4 runs (165 atoms): 868 to 1,175 s each on 16 vCPUs (AMD EPYC, Intel Xeon)."]}